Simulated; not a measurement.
{"formula": "CaPdAl5", "space_group": "P4/mmm", "property": "electric field gradients and quadrupole couplings", "method": {"name": "r²SCAN", "program": "dft", "known_error": "In our tests on 74 crystals, 83 quadrupole couplings of various elements lay typically 10% from the measured ones, and within 25% four times in five, though small ones can be far off."}, "notes": ["The gradients are for atoms at rest. Vzz is the tensor's principal value of largest size. A coupling is the size of eQVzz/h, for the isotope's tabulated quadrupole moment Q (Stone, IAEA, INDC(NDS)-0833, 2021). A site's number counts its element's sites in the structure's order."], "caution": "Some of these results are doubtful; see the notes after them.", "structure": {"cell": {"a": 4.324, "c": 6.868}, "sites": [["Ca", "1a", 0, 0, 0], ["Pd", "1b", 0, 0, 0.5], ["Al", "1c", 0.5, 0.5, 0], ["Al", "4i", 0, 0.5, 0.2988]], "relaxed_in": "r²SCAN", "starting_structure": "a calculated one from the Alexandria database"}, "values": {"sites": {"Ca": {"Vzz_1e21_V_per_m2": 0.47, "asymmetry": 0.0, "isotope": "43Ca", "quadrupole_coupling_size_MHz": 0.463, "highest_NQR_line_MHz": 0.099}, "Pd": {"Vzz_1e21_V_per_m2": null}, "Al1": {"Vzz_1e21_V_per_m2": 0.94, "asymmetry": 0.0, "Vzz_axis": "along c", "isotope": "27Al", "quadrupole_coupling_size_MHz": 3.34, "highest_NQR_line_MHz": 1.0}, "Al2": {"Vzz_1e21_V_per_m2": 3.22, "asymmetry": 0.43, "Vzz_axis": "at right angles to c", "isotope": "27Al", "quadrupole_coupling_size_MHz": 11.4, "highest_NQR_line_MHz": 3.31}}}, "ground_state": {"method": "r²SCAN", "program": "dft", "energy_above_hull_meV_per_atom": 93, "magnetic_order": "none"}, "notes_on_the_results": {"notes": ["In 10²¹ V/m², Vzz comes out as −0.04 (asymmetry 0.00) at Pd. That isn't given as a value, since it changes much with the k-points.", "By Löwdin's projections, Al1's p orbital along the axis of Vzz holds 0.71 electrons, and the two across it 0.77 each on average; Al2's p orbital along the axis of Vzz holds 0.56 electrons, and the two across it 0.77 each on average. These counts move charge from anions to cations, so they compare only between sites with like neighbours, and to about 0.03 electron. In our tests such counts followed large changes of a gradient, but not always those of about 10%.", "At Ca, a coarser mesh of k-points may change the gradient by up to a quarter, or by 0.04 × 10²¹ V/m² where it is small."]}, "run_times": {"this_property": ["r²SCAN single point with electric field gradients (7 atoms, 3,072 k-points): 8 s on 16 vCPUs (AMD EPYC).", "r²SCAN single point with electric field gradients (7 atoms, 1,440 k-points): 13 s on 4 vCPUs (AMD EPYC).", "r²SCAN single point (7 atoms, 640 k-points): 8 s on 4 vCPUs (AMD EPYC).", "Together these used 3.5 vCPU-minutes."]}}